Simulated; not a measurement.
{"material": "amorphous SiO₂/largely crystalline HfO₂ with an oxide layer of 50% B and 50% Bi", "family": "dipole layers between amorphous silica and largely crystalline hafnia", "design": {"dopant": "Bi", "codopant": "B", "share": 50}, "added_cations_1e14_per_cm2": {"B": 3.63, "Bi": 3.63}, "method": "Learned potentials made this structure. NEP89 quenched the two films, and PET-MAD relaxed them, and then, with every mass set to 25 u, melted the middle of the stack at 5000 K, held it at 3200 K for 4.5 ps, cooled it to 1400 K in 9 ps and then to 100 K, and relaxed it. r²SCAN at 500 eV (PAW, Γ point, dipole correction) then relaxed it for up to 12 steps, towards 0.12 eV/Å. Atoms tagged 0 stayed where the potentials put them, and those tagged 2 moved as one body. The undoped stacks' and crystalline oxides' values were calculated beforehand in the DFT code, with the same PAW files. A threshold shift is the vacuum step of a blank, which is the same stack with a layer of HfO₂, less this stack's.", "check_against_measurements": "This method missed its check: for six elements, differences between mean shifts were 0.32 V off, where 0.25 was allowed and predicting no change gives 0.44. That supports a large change's direction, and not its size. The other quantities are unchecked. No measured shift was compared for B. No measured shift was compared for Bi.", "limits": "There is no silicon channel, gate metal or fixed charge, and the layer was put at the interface by hand. The potentials have no explicit long-range electrostatics. PET-MAD's energies favour large dipoles more than r²SCAN's do, so it probably exaggerates differences between layers. The slab's free faces can set its gap. The melt's height is fixed by an assumed volume for each oxide, which the added thickness mostly repeats.", "note": "This is one small glass. Its step scatters from glass to glass by 0.6 to 1.2 V, depending on the layer, so only the mean of many is a prediction. A state's shares are as the DFT code divides it among the atoms, and another division would give other shares.", "zero_of_the_shifts": "The blank only adds HfO₂ to HfO₂, which should shift nothing, yet its vacuum step lies 0.26 ± 0.05 V from that of the stack with no layer, for an unknown cause. So the zero of these shifts is unsure by about that much, and those from the blank were mostly more negative than the measured ones.", "threshold_shift_of_all_cells_V": {"mean": -0.601, "standard_error": 0.066, "cells": 128, "mean_from_the_stack_with_no_layer": -0.336}, "r2SCAN": {"vacuum_step_hafnia_less_silica_eV": -0.74, "slab_gap_eV": 3.425, "highest_filled_state_shares": {"Si": 0.0, "O": 0.92, "Hf": 0.04, "Bi": 0.04, "B": 0.01}, "lowest_empty_state_shares": {"Si": 0.03, "O": 0.43, "Hf": 0.0, "Bi": 0.52, "B": 0.0}, "threshold_shift_V": -0.876, "largest_force_left_eV_per_angstrom": 0.098, "dopants": {"B": {"effective_coordination_number": 2.93, "oxygen_bond_angstrom": 1.37, "share_of_its_oxygens_on_Si": 0.18, "share_of_its_oxygens_on_Hf": 0.64}, "Bi": {"effective_coordination_number": 3.21, "oxygen_bond_angstrom": 2.154, "share_of_its_oxygens_on_Si": 0.4, "share_of_its_oxygens_on_Hf": 0.53}}, "Si_O_Si_bridges": 44, "oxygens_on_one_Si": 8, "O_O_bonds": 0}, "structure_from_the_learned_potentials": {"cell_angstrom": [10.5, 10.5, 29.0], "elements": "Si O Si O O O O O O Si O O O O Si Si O Si O Si O O O O Si O Si Si O O Si O O Si Si Si O O O Si O Si O O O Si Si Si Si O O O O O O O O O O O Si Si O O Si O O Si O O O O Hf O O O O O O O O O O O Hf Hf Hf O Hf O O O O O Hf Hf O O Hf O Hf O O O Hf O O O O Hf Hf O O Hf O O O O Hf Hf O O Hf Hf O O Hf O O Hf O O O Hf Hf O O O Hf O Hf O Hf O O O Bi O B O Bi O B O O O O B O O B Bi O Bi", "tags": "11101010110010101110000110000110000010011010110111100110111000100001110011112122211211121222111221212222121122212221211121121112211112211221222211111111111111111111", "positions_angstrom": [[7.268, 0.715, 12.782], [0.115, 0.807, 10.289], [2.924, 8.407, 11.791], [9.895, 1.526, 6.13], [7.05, 2.268, 12.308], [2.95, 8.216, 5.407], [4.152, 7.528, 12.456], [3.954, 6.67, 8.832], [9.582, 2.684, 11.638], [10.121, 1.156, 11.813], [7.539, 0.433, 5.361], [5.524, 9.154, 5.332], [1.606, 7.47, 11.722], [8.316, 4.594, 7.773], [6.766, 9.172, 10.877], [4.426, 3.384, 8.655], [4.408, 3.18, 16.748], [7.218, 4.576, 8.923], [1.946, 2.635, 10.365], [0.412, 2.685, 6.672], [1.203, 8.597, 7.319], [1.874, 0.763, 8.297], [1.94, 2.366, 6.256], [7.157, 6.008, 9.659], [9.661, 5.432, 12.76], [10.326, 4.081, 6.108], [7.068, 9.426, 5.803], [8.041, 10.284, 8.402], [0.317, 2.795, 8.301], [5.678, 8.433, 9.905], [2.405, 0.684, 13.215], [9.375, 7.399, 7.353], [2.1, 6.208, 6.902], [9.219, 7.242, 5.735], [4.06, 9.236, 6.062], [2.875, 1.327, 7.107], [0.845, 1.029, 12.84], [3.12, 4.274, 8.327], [8.546, 5.795, 5.41], [8.082, 3.234, 11.554], [6.94, 0.595, 14.319], [1.636, 7.568, 6.129], [9.422, 6.266, 14.105], [5.764, 4.244, 8.302], [7.578, 3.47, 10.055], [3.266, 2.82, 11.303], [8.265, 1.59, 6.238], [4.278, 8.25, 9.095], [0.654, 6.887, 10.539], [4.489, 3.014, 10.239], [7.725, 10.059, 9.929], [0.289, 7.352, 5.202], [3.415, 0.221, 6.063], [9.975, 6.109, 11.308], [3.239, 8.815, 10.231], [9.588, 9.929, 8.066], [8.165, 4.703, 12.337], [3.405, 1.523, 12.236], [8.833, 0.334, 12.386], [7.849, 1.303, 7.817], [10.303, 8.498, 8.116], [2.657, 5.803, 8.376], [1.508, 5.962, 9.513], [7.112, 9.356, 7.435], [8.732, 4.411, 6.229], [4.313, 8.902, 7.613], [8.168, 8.371, 5.201], [1.046, 1.748, 9.333], [2.66, 9.632, 12.782], [0.005, 8.075, 9.658], [4.19, 2.051, 7.753], [7.878, 3.098, 5.736], [2.113, 2.266, 16.226], [0.625, 3.863, 16.282], [0.639, 5.949, 20.105], [9.401, 0.22, 18.614], [0.728, 4.269, 23.798], [2.601, 3.761, 14.574], [4.229, 4.27, 23.798], [0.729, 9.519, 23.799], [9.481, 1.86, 21.789], [7.72, 0.575, 20.117], [0.636, 3.166, 19.88], [7.729, 9.518, 23.798], [6.002, 6.864, 19.455], [4.024, 4.762, 18.159], [6.151, 7.77, 16.316], [4.23, 9.518, 23.798], [2.241, 7.239, 19.545], [5.98, 9.835, 21.978], [5.978, 1.862, 21.789], [9.48, 9.835, 21.978], [5.549, 9.644, 16.769], [6.08, 4.395, 18.637], [0.564, 4.532, 18.333], [2.478, 8.368, 23.369], [4.226, 7.078, 23.736], [7.806, 8.638, 15.691], [9.48, 3.118, 23.371], [0.484, 8.347, 19.078], [4.23, 5.703, 22.268], [7.732, 4.269, 23.799], [7.732, 7.076, 23.739], [4.231, 1.828, 23.745], [9.33, 7.097, 19.468], [2.479, 4.587, 21.98], [4.104, 6.105, 19.989], [2.822, 0.964, 18.001], [9.48, 4.582, 21.976], [5.98, 3.118, 23.372], [9.48, 8.367, 23.37], [5.675, 1.56, 18.029], [0.73, 7.076, 23.742], [4.231, 0.456, 22.273], [2.474, 7.114, 21.785], [4.098, 3.463, 19.867], [0.73, 1.828, 23.744], [5.394, 8.715, 19.42], [5.929, 2.566, 19.833], [1.043, 10.209, 18.305], [2.481, 1.866, 21.79], [4.276, 0.837, 20.163], [9.336, 2.14, 19.695], [2.48, 3.12, 23.373], [1.012, 0.636, 20.055], [8.269, 8.806, 19.553], [2.52, 2.164, 19.703], [5.981, 4.586, 21.98], [5.98, 7.111, 21.786], [4.493, 10.158, 18.478], [4.903, 6.475, 17.47], [7.489, 7.967, 11.677], [7.752, 3.136, 20.204], [7.731, 0.453, 22.271], [0.729, 5.705, 22.269], [0.4, 4.471, 13.18], [7.748, 6.034, 20.205], [7.73, 1.826, 23.741], [0.731, 0.455, 22.272], [2.228, 5.93, 18.053], [7.732, 5.702, 22.269], [9.483, 7.111, 21.787], [5.98, 8.368, 23.368], [2.481, 9.839, 21.981], [0.688, 0.964, 16.764], [3.36, 4.132, 12.269], [7.582, 0.114, 16.203], [9.739, 5.976, 17.853], [4.373, 6.865, 13.692], [2.326, 3.432, 18.045], [0.912, 5.485, 14.967], [2.813, 8.967, 18.529], [3.22, 4.457, 13.605], [5.352, 7.273, 14.506], [6.237, 10.261, 11.943], [7.299, 7.02, 17.866], [3.649, 5.738, 13.984], [8.448, 10.108, 19.428], [2.673, 0.989, 14.756], [9.263, 3.382, 18.105], [5.605, 2.536, 16.958], [6.461, 6.208, 11.569], [6.766, 2.796, 16.334], [7.767, 4.636, 17.197]]}, "structure_after_r2SCAN": {"cell_angstrom": [10.5, 10.5, 29.0], "elements": "Si O Si O O O O O O Si O O O O Si Si O Si O Si O O O O Si O Si Si O O Si O O Si Si Si O O O Si O Si O O O Si Si Si Si O O O O O O O O O O O Si Si O O Si O O Si O O O O Hf O O O O O O O O O O O Hf Hf Hf O Hf O O O O O Hf Hf O O Hf O Hf O O O Hf O O O O Hf Hf O O Hf O O O O Hf Hf O O Hf Hf O O Hf O O Hf O O O Hf Hf O O O Hf O Hf O Hf O O O Bi O B O Bi O B O O O O B O O B Bi O Bi", "tags": "11101010110010101110000110000110000010011010110111100110111000100001110011112122211211121222111221212222121122212221211121121112211112211221222211111111111111111111", "positions_angstrom": [[7.187, 0.734, 12.699], [0.058, 0.814, 10.258], [2.852, 8.371, 11.737], [9.895, 1.526, 6.13], [6.99, 2.283, 12.218], [2.95, 8.216, 5.407], [4.075, 7.456, 12.348], [3.954, 6.67, 8.832], [9.558, 2.683, 11.663], [10.067, 1.14, 11.788], [7.539, 0.433, 5.361], [5.524, 9.154, 5.332], [1.528, 7.444, 11.702], [8.316, 4.594, 7.773], [6.737, 9.158, 10.855], [4.426, 3.384, 8.655], [4.199, 3.258, 16.534], [7.214, 4.592, 8.918], [1.926, 2.614, 10.355], [0.412, 2.685, 6.672], [1.203, 8.597, 7.319], [1.874, 0.763, 8.297], [1.94, 2.366, 6.256], [7.124, 6.014, 9.659], [9.594, 5.477, 12.66], [10.326, 4.081, 6.108], [7.068, 9.426, 5.803], [8.041, 10.284, 8.402], [0.317, 2.795, 8.301], [5.644, 8.425, 9.896], [2.362, 0.63, 13.175], [9.375, 7.399, 7.353], [2.1, 6.208, 6.902], [9.219, 7.242, 5.735], [4.06, 9.236, 6.062], [2.875, 1.327, 7.107], [0.803, 0.971, 12.792], [3.12, 4.274, 8.327], [8.546, 5.795, 5.41], [8.065, 3.234, 11.518], [6.798, 0.643, 14.215], [1.636, 7.568, 6.129], [9.31, 6.34, 13.979], [5.764, 4.244, 8.302], [7.61, 3.467, 10.01], [3.252, 2.773, 11.281], [8.265, 1.59, 6.238], [4.254, 8.248, 9.088], [0.606, 6.87, 10.497], [4.483, 2.976, 10.228], [7.724, 10.024, 9.919], [0.289, 7.352, 5.202], [3.415, 0.221, 6.063], [9.873, 6.107, 11.183], [3.175, 8.804, 10.189], [9.588, 9.929, 8.066], [8.114, 4.704, 12.297], [3.372, 1.463, 12.198], [8.758, 0.339, 12.341], [7.849, 1.303, 7.817], [10.303, 8.498, 8.116], [2.657, 5.803, 8.376], [1.485, 5.959, 9.486], [7.112, 9.356, 7.435], [8.732, 4.411, 6.229], [4.313, 8.902, 7.613], [8.168, 8.371, 5.201], [1.027, 1.737, 9.326], [2.616, 9.571, 12.763], [0.003, 8.1, 9.653], [4.19, 2.051, 7.753], [7.878, 3.098, 5.736], [1.882, 2.327, 16.029], [0.368, 3.968, 16.066], [0.38, 6.037, 19.834], [9.147, 0.303, 18.392], [0.468, 4.361, 23.543], [2.429, 3.722, 14.472], [3.97, 4.362, 23.543], [0.469, 9.611, 23.544], [9.221, 1.952, 21.534], [7.435, 0.678, 19.854], [0.392, 3.246, 19.644], [7.47, 9.61, 23.543], [5.747, 6.963, 19.242], [3.804, 4.837, 17.921], [5.998, 7.837, 16.119], [3.971, 9.61, 23.543], [1.979, 7.322, 19.284], [5.72, 9.928, 21.724], [5.718, 1.954, 21.534], [9.221, 9.927, 21.723], [5.328, 9.686, 16.537], [5.866, 4.456, 18.374], [0.321, 4.616, 18.112], [2.219, 8.46, 23.114], [3.966, 7.17, 23.481], [7.661, 8.72, 15.56], [9.221, 3.21, 23.116], [0.218, 8.418, 18.804], [3.97, 5.795, 22.013], [7.472, 4.361, 23.544], [7.472, 7.169, 23.484], [3.971, 1.92, 23.49], [9.048, 7.186, 19.176], [2.219, 4.679, 21.725], [3.85, 6.184, 19.737], [2.553, 1.048, 17.756], [9.221, 4.674, 21.721], [5.72, 3.21, 23.117], [9.221, 8.459, 23.115], [5.438, 1.609, 17.773], [0.47, 7.168, 23.488], [3.971, 0.548, 22.018], [2.214, 7.206, 21.53], [3.873, 3.534, 19.614], [0.471, 1.92, 23.489], [5.126, 8.807, 19.179], [5.707, 2.631, 19.583], [0.773, 10.283, 18.046], [2.222, 1.958, 21.535], [4.019, 0.905, 19.9], [9.095, 2.232, 19.46], [2.22, 3.212, 23.118], [0.754, 0.718, 19.796], [7.999, 8.903, 19.331], [2.281, 2.243, 19.465], [5.721, 4.678, 21.725], [5.721, 7.203, 21.532], [4.224, 10.226, 18.213], [4.706, 6.561, 17.249], [7.446, 7.964, 11.677], [7.514, 3.226, 19.974], [7.471, 0.545, 22.016], [0.469, 5.797, 22.014], [0.378, 4.601, 13.08], [7.5, 6.118, 19.961], [7.47, 1.919, 23.486], [0.471, 0.547, 22.017], [1.998, 6.017, 17.789], [7.472, 5.794, 22.014], [9.223, 7.203, 21.532], [5.72, 8.46, 23.113], [2.221, 9.931, 21.726], [0.408, 1.039, 16.505], [3.321, 4.095, 12.224], [7.387, 0.198, 16.108], [9.506, 6.056, 17.563], [4.254, 6.778, 13.576], [2.087, 3.52, 17.816], [0.752, 5.654, 14.89], [2.541, 9.048, 18.268], [3.054, 4.434, 13.535], [5.315, 7.1, 14.328], [6.166, 10.27, 11.865], [7.107, 7.106, 17.68], [3.416, 5.747, 13.907], [8.181, 10.201, 19.199], [2.605, 0.94, 14.715], [9.01, 3.469, 17.871], [5.386, 2.6, 16.718], [6.422, 6.207, 11.574], [6.55, 2.85, 16.095], [7.538, 4.71, 16.933]]}, "run_times": ["melt and quench of 2 cells with the learned potential PET-MAD, 64 runs (164 atoms): 2,165 to 8,249 s each on 4 vCPUs (AMD EPYC, Intel Xeon).", "r²SCAN relaxation, 128 runs (164 atoms): 113 to 926 s each on 16 vCPUs (AMD EPYC, Intel Xeon).", "HSE06 single point, 4 runs (164 atoms): 850 to 1,168 s each on 16 vCPUs (Intel Xeon)."]}